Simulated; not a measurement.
{"formula": "Mg14MnVO16", "space_group": "P4/mmm", "property": "Raman spectrum", "method": {"name": "harmonic modes at Γ, from force constants by displacements in r²SCAN+U, and Raman tensors by perturbation theory in PBEsol, with Placzek's formula for a powder's areas at 532 nm and 300 K, off resonance", "program": "The DFT code, with our own scripts for the modes, their symmetries and their areas", "known_error": "In our tests on 11 magnets with a gap, ten of them with a U, half of 62 measured Raman lines were met within 1.2%, and nine in ten within 3.8%."}, "notes": ["Strongest means of largest area. Widths aren't calculated, and a narrow line may stand taller.", "At third order the DFT code takes a magnet only in a GGA without a U, whose gap is usually far too narrow, and the response may then be several times too large. So the lines' areas, the permittivity and any longitudinal frequency are unsettled, and nothing that rests on them counts as a value.", "Only a few kinds of bond are examined in naming a mode's motion, so it may also stretch others.", "But for a few atoms, the crystal's cell is nearly 16 copies of a smaller one.", "The smaller cell's bands and phonon branches are folded into this one's zone, so a gap may be direct, or a state or mode lie at Γ, only by that folding.", "Scattering by magnons is left out.", "The remaining notes are on the crystal's structure and ground state.", "In our tests on oxides, the gap in r²SCAN with a U missed measured ones by 0.5 eV on average, and was about as often too wide as too narrow.", "r²SCAN+U can choose the wrong magnetic order, or give one to a crystal that really has none."], "caution": "Some of these results are doubtful; see the notes after them.", "values": {"lines_allowed_by_symmetry": 24, "strongest_line_cm-1": null, "strongest_line_percent_of_area": null, "strongest_line_efficiency_1e-9_per_cm_per_sr": null, "total_efficiency_1e-9_per_cm_per_sr": null, "lines": [{"frequency_cm-1": 205, "symmetry": "B2g", "area_percent_of_strongest": null, "kinetic_energy_and_motion": "Mg 69%, O 31%"}, {"frequency_cm-1": 213, "symmetry": "Eg", "area_percent_of_strongest": null, "kinetic_energy_and_motion": "Mg 72%, O 28%"}, {"frequency_cm-1": 260, "symmetry": "B1g", "area_percent_of_strongest": null, "kinetic_energy_and_motion": "Mg 97%"}, {"frequency_cm-1": 313, "symmetry": "Eg", "area_percent_of_strongest": null, "kinetic_energy_and_motion": "Mg 89%"}, {"frequency_cm-1": 322, "symmetry": "B1g", "area_percent_of_strongest": null, "kinetic_energy_and_motion": "Mg 72%, O 28%"}, {"frequency_cm-1": 322, "symmetry": "A1g", "area_percent_of_strongest": null, "kinetic_energy_and_motion": "Mg 72%, O 28%"}, {"frequency_cm-1": 334, "symmetry": "A1g", "area_percent_of_strongest": null, "kinetic_energy_and_motion": "Mg 99%"}, {"frequency_cm-1": 339, "symmetry": "B1g", "area_percent_of_strongest": null, "kinetic_energy_and_motion": "Mg 99%"}, {"frequency_cm-1": 365, "symmetry": "B2g", "area_percent_of_strongest": null, "kinetic_energy_and_motion": "Mg 98%"}, {"frequency_cm-1": 368, "symmetry": "Eg", "area_percent_of_strongest": null, "kinetic_energy_and_motion": "Mg 99%"}, {"frequency_cm-1": 392, "symmetry": "B2g", "area_percent_of_strongest": null, "kinetic_energy_and_motion": "O 65%, Mg 35%; stretches Mg–O"}, {"frequency_cm-1": 400, "symmetry": "Eg", "area_percent_of_strongest": null, "kinetic_energy_and_motion": "O 72%, Mg 28%; stretches Mg–O"}, {"frequency_cm-1": 401, "symmetry": "B2g", "area_percent_of_strongest": null, "kinetic_energy_and_motion": "Mg 65%, O 35%"}, {"frequency_cm-1": 417, "symmetry": "B1g", "area_percent_of_strongest": null, "kinetic_energy_and_motion": "O 97%"}, {"frequency_cm-1": 418, "symmetry": "A1g", "area_percent_of_strongest": null, "kinetic_energy_and_motion": "Mg 81%, O 19%"}, {"frequency_cm-1": 433, "symmetry": "Eg", "area_percent_of_strongest": null, "kinetic_energy_and_motion": "O 89%; stretches Mg–O"}, {"frequency_cm-1": 460, "symmetry": "A1g", "area_percent_of_strongest": null, "kinetic_energy_and_motion": "O 96%"}, {"frequency_cm-1": 470, "symmetry": "B1g", "area_percent_of_strongest": null, "kinetic_energy_and_motion": "O 97%"}, {"frequency_cm-1": 475, "symmetry": "B2g", "area_percent_of_strongest": null, "kinetic_energy_and_motion": "O 99%; stretches Mg–O"}, {"frequency_cm-1": 484, "symmetry": "Eg", "area_percent_of_strongest": null, "kinetic_energy_and_motion": "O 100%; stretches Mg–O"}, {"frequency_cm-1": 572, "symmetry": "B2g", "area_percent_of_strongest": null, "kinetic_energy_and_motion": "O 68%, Mg 32%"}, {"frequency_cm-1": 615, "symmetry": "A1g", "area_percent_of_strongest": null, "kinetic_energy_and_motion": "O 82%, Mg 18%"}, {"frequency_cm-1": 631, "symmetry": "A1g", "area_percent_of_strongest": null, "kinetic_energy_and_motion": "O 74%, Mg 26%"}, {"frequency_cm-1": 635, "symmetry": "B1g", "area_percent_of_strongest": null, "kinetic_energy_and_motion": "O 75%, Mg 25%"}], "optical_modes_by_where_symmetry_allows_them": {"Raman": "6A1g + 6B1g + 6B2g + 6Eg", "infrared": "11A2u + 19Eu", "neither Raman nor infrared": "6A2g + 2B1u + 6B2u"}, "mean_electronic_permittivity_in_PBEsol": null}, "structure": {"cell": {"a": 8.465, "c": 4.233}, "sites": [["Mg", "2e", 0, 0.5, 0.5], ["Mg", "4k", 0.2506, 0.2506, 0.5], ["Mg", "4l", 0.2521, 0, 0], ["Mg", "4n", 0.2492, 0.5, 0], ["Mn", "1b", 0, 0, 0.5], ["V", "1d", 0.5, 0.5, 0.5], ["O", "1a", 0, 0, 0], ["O", "1c", 0.5, 0.5, 0], ["O", "2f", 0, 0.5, 0], ["O", "4j", 0.25, 0.25, 0], ["O", "4m", 0.2568, 0, 0.5], ["O", "4o", 0.2462, 0.5, 0.5]], "relaxed_in": "r²SCAN+U (U = 1.7 eV on Mn and 1 eV on V)", "starting_structure": "a calculated one from the Materials Project"}, "ground_state": {"method": "r²SCAN+U", "program": "dft", "energy_above_hull_meV_per_atom": 20, "magnetic_order": "antiferromagnetic"}, "notes_on_the_results": {"notes": ["By the unsettled areas, the line of largest area, at 631 cm⁻¹ and of symmetry A1g, has an efficiency of 2091 × 10⁻⁹ per cm and steradian, and 88% of the area of all the lines. Together, they have 2383 × 10⁻⁹ per cm and steradian.", "In the vibration at 631 cm⁻¹, with the largest move of an atom taken as 0.1 Å, the first-order changes of length include −0.07 to +0.10 Å for Mg–O (2.06 to 2.13 Å long, and changing most at 2.08), 0.00 to +0.07 Å for Mn–O (2.12 to 2.17 Å long, and changing most at 2.17) and −0.10 to 0.00 Å for V–O (2.12 to 2.15 Å long, and changing most at 2.15).", "For the three strongest lines by the unsettled areas, the sites with at least 15% of the kinetic energy are: O6 (31%), O4 (27%) and O5 (16%) in the A1g line at 631 cm⁻¹; O4 (50%), O6 (24%) and O5 (22%) in the A1g line at 460 cm⁻¹; Mg2 (59%), Mg3 (21%) and Mg4 (19%) in the A1g line at 334 cm⁻¹. An element's sites are numbered in the structure's order.", "With a least direct gap of only 0.90 eV in PBEsol, the Raman strengths are rough, and in our test a gap of 1.2 eV gave ZnO the wrong strongest line. They grow fast as a gap narrows, so any error in the gap shows in them, and a laser of 2.33 eV that is near the real gap, or above it, gives other strengths, by resonance.", "A separate calculation of its harmonic spectrum, by frozen waves, found no imaginary mode at its own wavevectors.", "The remaining notes are on the crystal's structure and ground state.", "The lowest calculated mixture of competing phases rests on the fitted energy of Mn, with which that metal's compounds are usually off by 0.1 eV for each of its atoms, and seldom by over 0.3. Alloys and other metal-rich compounds of Mn are left out in r²SCAN+U, and one of them might lower the mixture."]}, "run_times": {"this_property": ["r²SCAN+U finite-difference Γ-point phonons with their ground state (64 atoms, 36 k-points, spin-polarised): 22 min on 16 vCPUs (Intel Xeon).", "PBEsol single point, 2 runs (64 atoms, spin-polarised): 12 s (3×3×3 k-mesh) and 33 s (5×5×5 k-mesh) on 16 vCPUs (Intel Xeon).", "PBEsol DFPT Raman tensors and χ⁽²⁾ with their ground state (64 atoms, 3×3×3 k-mesh, 4×4×4 k-mesh for the field's response in a reduced basis, spin-polarised): 26 min on 32 vCPUs (AMD EPYC).", "PBEsol single point with band energies, 2 runs (64 atoms, 5×5×5 k-mesh, spin-polarised): 20 s (bands at 14 k-points) and 47 s (bands at 47 k-points) on 16 vCPUs (AMD EPYC).", "Together these used 21 vCPU-hours."]}}